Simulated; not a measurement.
{"material": "amorphous SiO₂/largely crystalline HfO₂ with an oxide layer of 75% Ho and 25% Gd", "family": "dipole layers between amorphous silica and largely crystalline hafnia", "design": {"dopant": "Ho", "codopant": "Gd", "share": 25}, "added_cations_1e14_per_cm2": {"Gd": 1.81, "Ho": 5.44}, "method": "Learned potentials made this structure. NEP89 quenched the two films, and PET-MAD relaxed them, and then, with every mass set to 25 u, melted the middle of the stack at 5000 K, held it at 3200 K for 4.5 ps, cooled it to 1400 K in 9 ps and then to 100 K, and relaxed it. r²SCAN in VASP at 420 eV (PAW, Γ point, dipole correction) then relaxed it for up to 12 steps, towards 0.12 eV/Å. Atoms tagged 0 stayed where the potentials put them, and those tagged 2 moved as one body. A threshold shift is the vacuum step of a blank, which is the same stack with a layer of HfO₂, less this stack's. The learned potential is poor for open 4f shells, so it melted Y in place of Gd, and only the DFT relaxation tells the two apart. There Gd is trivalent, with its 4f electrons held in the core, so their levels are left out of the gap. The learned potential is poor for open 4f shells, so it melted Y in place of Ho, and only the DFT relaxation tells the two apart. There Ho is trivalent, with its 4f electrons held in the core, so their levels are left out of the gap. Our DFT code has no PAW file of Eu, Gd or Yb with 4f in the core, so VASP calculated these cells. The undoped ones are our DFT code's.", "check_against_measurements": "This method missed its check: for six elements, differences between mean shifts were 0.32 V off, where 0.25 was allowed and predicting no change gives 0.44. That supports a large change's direction, and not its size. The other quantities are unchecked. Measured with Gd alone, in other stacks: about −0.35 V from a cap of unknown dose, though +0.11 V without the gate's silicon overlayer (Caraveo-Frescas et al., Applied Physics Letters, 2012). No measured shift was compared for Ho.", "limits": "There is no silicon channel, gate metal or fixed charge, and the layer was put at the interface by hand. The potentials have no explicit long-range electrostatics. PET-MAD's energies favour large dipoles more than r²SCAN's do, so it probably exaggerates differences between layers. The slab's free faces can set its gap. The melt's height is fixed by an assumed volume for each oxide, which the added thickness mostly repeats.", "note": "This is one small glass. Its step scatters from glass to glass by 0.6 to 1.2 V, depending on the layer, so only the mean of many is a prediction. A state's shares are of its weight inside VASP's PAW spheres, and another division would give other shares.", "caution": "Some of these results are doubtful; see the notes after them.", "zero_of_the_shifts": "The blank only adds HfO₂ to HfO₂, which should shift nothing, yet its vacuum step lies 0.26 ± 0.05 V from that of the stack with no layer, for an unknown cause. So the zero of these shifts is unsure by about that much, and those from the blank were mostly more negative than the measured ones. This layer's mean shift is negative from the blank and positive from the stack with no layer, so the calculation doesn't show which way it moves a threshold.", "threshold_shift_of_all_cells_V": {"mean": -0.245, "standard_error": 0.076, "cells": 127, "mean_from_the_stack_with_no_layer": 0.015}, "r2SCAN": {"vacuum_step_hafnia_less_silica_eV": -0.551, "slab_gap_eV": 3.663, "highest_filled_state_shares": {"O": 0.95, "Si": 0.0, "Hf": 0.05, "Ho": 0.0, "Gd": 0.0}, "lowest_empty_state_shares": {"O": 0.38, "Si": 0.15, "Hf": 0.15, "Ho": 0.28, "Gd": 0.05}, "threshold_shift_V": -1.094, "largest_force_left_eV_per_angstrom": 0.108, "dopants": {"Gd": {"effective_coordination_number": 5.11, "oxygen_bond_angstrom": 2.245, "share_of_its_oxygens_on_Si": 0.1, "share_of_its_oxygens_on_Hf": 0.9}, "Ho": {"effective_coordination_number": 5.08, "oxygen_bond_angstrom": 2.23, "share_of_its_oxygens_on_Si": 0.43, "share_of_its_oxygens_on_Hf": 0.64}}, "Si_O_Si_bridges": 41, "oxygens_on_one_Si": 14, "O_O_bonds": 0}, "structure_from_the_learned_potentials": {"cell_angstrom": [10.5, 10.5, 29.0], "elements": "O Si Si O O Si Si O O Si O O Si O O O O O Si O O O O O O O O O Si O O Si O O O Si Si O O O Si O O O Si O O Si O O Si Si Si O Si O O O O Si O O Si Si Si O Si Si O O O O O O Hf O Hf Hf O O O O Hf Hf O Hf O O O O O O Hf Hf O O Hf Hf O O Hf O O Hf Hf O O O O Hf Hf O O Hf O O Hf O O O O O Hf O O Hf O Hf O Hf O O O O Hf O O O Hf O O O O Hf Ho O Ho Ho O O O Ho Ho O O O O O Gd Gd Ho O O O", "tags": "01110100000101101000111101010101000000001111011110100011100101011101100111221122212122111222121122112212222111121121112212121211122222121122112111111111111111111111", "positions_angstrom": [[0.079, 10.281, 7.767], [8.937, 4.008, 11.517], [7.08, 7.527, 11.988], [0.938, 3.411, 9.889], [1.404, 2.57, 7.563], [6.813, 3.663, 9.153], [5.028, 10.358, 7.131], [2.867, 2.865, 5.453], [10.083, 4.404, 7.786], [9.795, 4.608, 6.175], [2.537, 8.238, 8.535], [9.945, 5.261, 11.488], [1.362, 2.436, 5.941], [0.683, 8.014, 14.984], [4.699, 0.25, 11.004], [9.0, 10.304, 5.608], [8.47, 7.444, 11.144], [5.268, 10.115, 8.71], [1.043, 3.939, 8.363], [8.203, 4.44, 5.824], [0.37, 8.716, 10.262], [6.025, 6.329, 11.522], [1.586, 1.235, 11.393], [3.05, 0.801, 15.489], [4.459, 1.349, 6.827], [6.824, 1.489, 12.034], [0.972, 0.906, 5.551], [5.154, 7.854, 9.667], [0.024, 10.211, 6.129], [2.054, 4.818, 12.131], [4.045, 9.175, 6.598], [5.468, 1.756, 11.228], [6.815, 3.069, 7.607], [0.403, 8.743, 5.608], [2.076, 5.134, 7.968], [9.358, 0.05, 8.819], [3.682, 5.298, 8.19], [0.218, 3.483, 5.414], [10.279, 6.094, 5.725], [7.656, 1.917, 5.488], [5.442, 6.266, 10.0], [2.123, 2.511, 13.878], [7.895, 4.177, 12.772], [6.378, 8.974, 11.489], [0.621, 7.326, 6.348], [4.023, 5.499, 9.779], [8.157, 3.666, 10.113], [5.437, 9.397, 10.182], [9.371, 9.588, 12.356], [2.228, 7.192, 6.138], [2.529, 2.414, 15.518], [4.264, 2.882, 6.299], [7.805, 0.562, 6.353], [8.265, 0.832, 7.898], [0.424, 2.081, 10.712], [5.716, 2.687, 9.924], [6.421, 5.272, 9.129], [6.435, 10.212, 6.349], [4.238, 3.925, 7.556], [1.8, 7.646, 13.8], [4.31, 6.599, 7.436], [1.342, 6.379, 10.084], [3.308, 7.849, 7.146], [0.975, 5.829, 11.561], [1.127, 7.72, 9.218], [9.969, 1.156, 9.83], [7.058, 3.302, 6.036], [9.376, 8.808, 10.97], [2.527, 9.149, 13.796], [5.545, 3.432, 5.419], [0.199, 7.421, 7.933], [9.95, 2.736, 11.909], [6.487, 0.412, 18.619], [7.561, 10.191, 16.253], [4.233, 3.706, 22.06], [0.351, 3.709, 23.534], [5.582, 9.198, 19.429], [1.606, 9.772, 15.693], [5.648, 5.461, 21.577], [3.119, 5.456, 21.772], [2.793, 0.205, 23.582], [8.394, 1.616, 14.246], [6.897, 1.955, 23.16], [0.145, 1.914, 19.453], [8.37, 5.456, 21.772], [6.898, 8.954, 23.16], [5.897, 4.564, 14.437], [1.65, 0.543, 19.212], [4.759, 8.997, 17.612], [8.042, 7.204, 23.584], [5.602, 3.709, 23.532], [5.646, 1.959, 21.575], [5.451, 3.753, 16.535], [1.648, 8.953, 23.162], [9.734, 4.731, 14.608], [9.863, 7.272, 19.812], [1.648, 5.455, 23.162], [4.234, 7.206, 22.061], [9.583, 3.686, 19.904], [3.574, 3.664, 15.556], [1.647, 1.955, 23.16], [0.352, 0.209, 23.533], [1.968, 7.461, 19.589], [9.485, 3.706, 22.06], [9.484, 7.207, 22.06], [0.351, 7.21, 23.536], [0.397, 1.96, 21.576], [7.57, 4.194, 16.251], [7.5, 5.703, 18.977], [8.676, 7.177, 18.174], [5.586, 5.208, 19.406], [3.12, 8.955, 21.772], [1.13, 2.71, 16.223], [7.877, 5.563, 14.706], [8.043, 0.204, 23.583], [1.704, 3.18, 19.263], [6.806, 2.609, 13.698], [4.254, 3.739, 19.976], [2.792, 7.203, 23.585], [3.119, 1.958, 21.771], [4.864, 5.463, 17.526], [8.369, 8.956, 21.772], [0.774, 9.02, 19.32], [2.794, 3.705, 23.586], [9.145, 1.918, 17.97], [9.483, 0.207, 22.059], [4.238, 0.193, 19.971], [3.359, 1.969, 19.325], [0.085, 0.319, 15.106], [4.233, 0.206, 22.059], [5.601, 0.21, 23.533], [0.399, 5.46, 21.578], [8.37, 1.957, 21.77], [5.601, 7.209, 23.535], [8.342, 10.438, 18.093], [0.398, 8.959, 21.576], [7.38, 7.339, 13.561], [1.914, 5.782, 17.442], [6.898, 5.455, 23.162], [5.648, 8.959, 21.577], [5.799, 2.024, 15.308], [6.406, 3.49, 18.407], [8.044, 3.705, 23.584], [8.356, 3.882, 18.183], [3.616, 4.512, 13.508], [4.224, 2.142, 17.565], [8.763, 9.871, 14.414], [10.328, 2.585, 14.395], [8.592, 6.862, 16.064], [9.627, 0.108, 19.889], [4.534, 2.472, 12.394], [2.983, 0.767, 12.793], [5.392, 0.383, 16.701], [7.432, 8.592, 18.854], [9.827, 8.953, 17.782], [0.978, 7.198, 12.491], [1.924, 8.984, 17.427], [2.668, 6.421, 14.391], [0.455, 5.943, 15.97], [3.376, 7.261, 17.914], [0.929, 5.398, 19.378], [8.56, 9.474, 9.687], [4.785, 7.173, 19.764], [9.801, 5.334, 17.786]]}, "structure_after_r2SCAN": {"cell_angstrom": [10.5, 10.5, 29.0], "elements": "O Si Si O O Si Si O O Si O O Si O O O O O Si O O O O O O O O O Si O O Si O O O Si Si O O O Si O O O Si O O Si O O Si Si Si O Si O O O O Si O O Si Si Si O Si Si O O O O O O Hf O Hf Hf O O O O Hf Hf O Hf O O O O O O Hf Hf O O Hf Hf O O Hf O O Hf Hf O O O O Hf Hf O O Hf O O Hf O O O O O Hf O O Hf O Hf O Hf O O O O Hf O O O Hf O O O O Hf Ho O Ho Ho O O O Ho Ho O O O O O Gd Gd Ho O O O", "tags": "01110100000101101000111101010101000000001111011110100011100101011101100111221122212122111222121122112212222111121121112212121211122222121122112111111111111111111111", "positions_angstrom": [[0.079, 10.281, 7.767], [8.997, 4.02, 11.453], [7.059, 7.485, 11.97], [0.955, 3.4, 9.875], [1.404, 2.57, 7.563], [6.851, 3.672, 9.14], [5.028, 10.358, 7.131], [2.867, 2.865, 5.453], [10.083, 4.404, 7.786], [9.795, 4.608, 6.175], [2.537, 8.238, 8.535], [10.006, 5.274, 11.447], [1.362, 2.436, 5.941], [1.017, 7.903, 14.976], [4.737, 0.247, 10.984], [9.0, 10.304, 5.608], [8.419, 7.387, 11.073], [5.268, 10.115, 8.71], [1.043, 3.939, 8.363], [8.203, 4.44, 5.824], [0.345, 8.66, 10.252], [5.987, 6.295, 11.514], [1.639, 1.205, 11.332], [3.07, 0.825, 15.374], [4.459, 1.349, 6.827], [6.92, 1.447, 11.935], [0.972, 0.906, 5.551], [5.2, 7.839, 9.625], [0.024, 10.211, 6.129], [2.101, 4.765, 12.119], [4.045, 9.175, 6.598], [5.541, 1.729, 11.181], [6.815, 3.069, 7.607], [0.403, 8.743, 5.608], [2.076, 5.134, 7.968], [9.358, 0.05, 8.819], [3.682, 5.298, 8.19], [0.218, 3.483, 5.414], [10.279, 6.094, 5.725], [7.656, 1.917, 5.488], [5.461, 6.254, 9.976], [2.173, 2.509, 13.74], [7.902, 4.184, 12.65], [6.357, 8.936, 11.497], [0.621, 7.326, 6.348], [4.043, 5.483, 9.77], [8.226, 3.678, 10.044], [5.454, 9.38, 10.17], [9.326, 9.524, 12.293], [2.228, 7.192, 6.138], [2.58, 2.441, 15.369], [4.264, 2.882, 6.299], [7.805, 0.562, 6.353], [8.265, 0.832, 7.898], [0.465, 2.056, 10.689], [5.756, 2.703, 9.904], [6.446, 5.276, 9.104], [6.435, 10.212, 6.349], [4.238, 3.925, 7.556], [2.053, 7.647, 13.703], [4.31, 6.599, 7.436], [1.405, 6.362, 10.072], [3.308, 7.849, 7.146], [1.051, 5.801, 11.552], [1.136, 7.696, 9.217], [9.972, 1.137, 9.835], [7.058, 3.302, 6.036], [9.337, 8.744, 10.917], [2.647, 9.203, 13.654], [5.545, 3.432, 5.419], [0.199, 7.421, 7.933], [9.991, 2.737, 11.864], [6.633, 0.363, 18.485], [7.639, 10.171, 16.127], [4.382, 3.662, 21.846], [0.5, 3.664, 23.32], [5.726, 9.141, 19.246], [1.688, 9.758, 15.585], [5.798, 5.416, 21.363], [3.268, 5.411, 21.558], [2.942, 0.16, 23.369], [8.46, 1.635, 14.126], [7.046, 1.91, 22.946], [0.274, 1.88, 19.259], [8.519, 5.412, 21.558], [7.047, 8.91, 22.946], [5.977, 4.506, 14.327], [1.769, 0.52, 19.07], [4.924, 8.962, 17.429], [8.191, 7.16, 23.37], [5.751, 3.664, 23.318], [5.795, 1.914, 21.361], [5.548, 3.691, 16.412], [1.797, 8.909, 22.948], [9.774, 4.643, 14.404], [9.992, 7.232, 19.62], [1.797, 5.41, 22.949], [4.383, 7.162, 21.847], [9.704, 3.635, 19.712], [3.678, 3.638, 15.401], [1.796, 1.911, 22.946], [0.501, 0.164, 23.32], [2.078, 7.401, 19.377], [9.634, 3.661, 21.846], [9.633, 7.163, 21.846], [0.5, 7.166, 23.322], [0.546, 1.915, 21.363], [7.667, 4.126, 16.099], [7.628, 5.664, 18.773], [8.819, 7.131, 18.002], [5.729, 5.169, 19.226], [3.269, 8.91, 21.558], [1.18, 2.82, 16.054], [7.952, 5.505, 14.589], [8.192, 0.16, 23.369], [1.823, 3.14, 19.076], [6.848, 2.603, 13.589], [4.387, 3.702, 19.779], [2.941, 7.158, 23.371], [3.268, 1.913, 21.557], [5.009, 5.411, 17.35], [8.518, 8.912, 21.558], [0.909, 8.975, 19.144], [2.943, 3.66, 23.372], [9.256, 1.871, 17.79], [9.632, 0.162, 21.845], [4.376, 0.148, 19.763], [3.479, 1.934, 19.178], [0.163, 0.287, 14.966], [4.382, 0.162, 21.845], [5.75, 0.166, 23.319], [0.548, 5.416, 21.364], [8.519, 1.912, 21.556], [5.75, 7.165, 23.322], [8.471, 10.383, 17.949], [0.547, 8.915, 21.362], [7.378, 7.274, 13.523], [2.05, 5.679, 17.267], [7.047, 5.41, 22.948], [5.797, 8.914, 21.363], [5.889, 1.963, 15.176], [6.537, 3.443, 18.26], [8.193, 3.66, 23.371], [8.475, 3.831, 18.016], [3.776, 4.534, 13.395], [4.368, 2.113, 17.431], [8.794, 9.986, 14.308], [10.4, 2.557, 14.254], [8.757, 6.781, 15.908], [9.754, 0.068, 19.689], [4.658, 2.461, 12.371], [3.051, 0.791, 12.743], [5.522, 0.357, 16.611], [7.569, 8.54, 18.664], [9.962, 8.914, 17.59], [1.1, 7.163, 12.49], [2.08, 9.049, 17.323], [3.083, 6.493, 14.147], [0.564, 5.791, 15.792], [3.507, 7.215, 17.693], [1.056, 5.337, 19.186], [8.55, 9.44, 9.634], [4.914, 7.126, 19.566], [9.93, 5.275, 17.636]]}, "notes_on_the_results": {"known_limit": "Where our DFT code holds a lanthanide's 4f shell in the core, it uses pslibrary's PAW files with an added f projector. That projector was set by agreement with VASP, so a repeat in VASP isn't wholly independent. "}, "run_times": ["melt and quench of 2 cells with the learned potential PET-MAD, 64 runs (164 atoms): 2,476 to 5,236 s each on 4 vCPUs (AMD EPYC, Intel Xeon).", "r²SCAN relaxation in VASP, 128 runs (164 atoms): 1,748 to 6,874 s each on 16 vCPUs (AMD EPYC, Intel Xeon).", "HSE06 single point in VASP, 4 runs (164 atoms): 1,313 to 2,103 s each on 16 vCPUs (AMD EPYC, Intel Xeon)."]}